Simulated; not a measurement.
{"formula": "CsSb(PO4)2", "space_group": "P-3", "property": "large polarons", "method": {"name": "r²SCAN, by Fröhlich's model and Feynman's solution of it, from the band masses, the Born charges and the vibrations at Γ", "program": "dft", "known_error": "In our tests on six simple semiconductors and halides, the electrons' coupling lay within 20% of the value that follows from measurements in five (listed by Devreese, arXiv:cond-mat/0004497) and was half of it in CuCl (whose measured phonon we took from memory), and holes, edges of d or f bands and compounds of Pb, Bi or Po weren't tested."}, "notes": ["Spin–orbit coupling is left out. Where an edge is made of the levels of Sb, other than s levels, it can change that carrier's mass severalfold, and the other values change with the mass.", "Masses are in electron masses, at the polar phonons' energy from each band edge, and α is the Fröhlich coupling. The model leaves out short-range forces, which can trap a carrier whatever its α.", "The remaining notes are on the crystal's structure and ground state.", "The gap in r²SCAN is typically 20 to 30% too narrow, by our tests."], "caution": "Some of these results are doubtful; see the notes after them.", "structure": {"cell": {"a": 4.851, "c": 9.269}, "sites": [["Cs", "1a", 0, 0, 0], ["Sb", "1b", 0, 0, 0.5], ["P", "2d", "1/3", "2/3", 0.3123], ["O", "2d", "1/3", "2/3", 0.1528], ["O", "6g", 0.0551, 0.3498, 0.3745]], "relaxed_in": "r²SCAN", "starting_structure": "a measured one from the Crystallography Open Database"}, "values": {"electron_frohlich_coupling": 4.72, "electron_polaron_binding_meV": 218, "electron_polaron_mass_m_e": 3.7, "hole_frohlich_coupling": 8.21, "hole_polaron_binding_meV": null, "hole_polaron_mass_m_e": null, "mean_longitudinal_polar_phonon_meV": 44}, "ground_state": {"method": "r²SCAN", "program": "dft", "energy_above_hull_meV_per_atom": 0, "magnetic_order": "none"}, "notes_on_the_results": {"notes": ["ε∞ is 2.62 and ε₀ is 6.42, and 1/ε∞ − 1/ε₀, as a mean over directions, is 0.226. The longitudinal polar modes that screen most lie between 9 and 134 meV. One mean stands for them only roughly.", "Electrons, at Γ: the conductivity mass is 1.0, and α uses ⟨√m⟩² = 1.1. Summed over the polar modes, α is 4.72, and with a mean phonon of 43 meV the length √(ħ/2mω) is 9.1 Å. The polaron is bound by 218 meV, and its mass is 3.7.", "Holes, at A: the conductivity mass is 3.2, and α uses ⟨√m⟩² = 3.4, over 2 bands. Summed over the polar modes, α is 8.21, and with a mean phonon of 45 meV the length √(ħ/2mω) is 5.0 Å. The polaron is bound by 453 meV, and its mass is 320. With the band's anisotropy, the coupling is taken to add to the polaron's mass as α = 9.78 would in a round band. The bands' mixing, which is left out, would make the polaron heavier. By direction and band, the masses run from about 1.5 to 11 or more, so one mass stands for them only roughly. The polaron's binding and mass count as no value, since so strongly coupled a carrier may well trap itself and hop, which a large polaron's model doesn't describe."]}, "run_times": {"this_property": ["r²SCAN DFPT Γ-point phonons, permittivity and Born charges with their ground state (12 atoms, 75 k-points, further k-points of its own for the field's response): 21 s on 16 vCPUs (AMD EPYC).", "r²SCAN single point with band energies, 5 runs (12 atoms, 75 k-points): from 7 s (bands at 8 k-points) to 16 s (bands at 77 k-points) on 4 vCPUs (AMD EPYC), summing to 53 s.", "Together these used 9.1 vCPU-minutes."]}}